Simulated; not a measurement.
{"formula": "Bi2MoO6", "space_group": "Pbca", "property": "band gap", "method": {"name": "HSE06, without phonons or spin–orbit coupling, but for the values that name the coupling", "program": "dft", "known_error": "In our tests on 27 semiconductors to which it gave under 1 eV, HSE06 missed the measured gap by 0.2 eV on average."}, "notes": ["HSE06's band edges were sought on its k-mesh, at points where the ground state's bands lie at or near their edges, and where its own levels pointed to a narrower gap. So a place that symmetry doesn't fix is usually taken from those bands, and is only rough.", "The change that spin–orbit coupling makes to the gap is from HSE06 made self-consistent with it.", "In our tests on 16 gaps under 4 eV, HSE06 with the coupling was 0.2 eV narrower than measured on average, and it can be 1 eV narrower in an ionic crystal.", "Coordinates of k are in the reciprocal axes of the conventional cell."], "caution": "The crystal's structure or ground state is in some doubt; see the notes after the results.", "structure": {"cell": {"a": 5.366, "b": 5.353, "c": 16.778}, "sites": [["Bi", "8c", 0.0207, 0.0619, 0.3272], ["Mo", "4a", 0, 0, 0], ["O", "8c", 0.0707, 0.5028, 0.3905], ["O", "8c", 0.2126, 0.7185, 0.0166], ["O", "8c", 0.2418, 0.705, 0.7503]], "relaxed_in": "r²SCAN", "starting_structure": "a calculated one from the Alexandria database"}, "values": {"band_gap_eV": 0.99, "gap_type": "indirect", "valence_top_at": "near k = (0.33, 0.33, 0)", "conduction_bottom_at": "Γ", "least_direct_gap_eV": 1.18, "least_direct_gap_at": "Γ", "band_gap_with_spin_orbit_eV": 1.04, "least_direct_gap_with_spin_orbit_eV": 1.23}, "measured": ["Measured on Bi2MoO6 (aurivillius, Pca21): band gap 2.7 eV.", "Measured on Bi2MoO6 (orthorhombic gamma (Aurivillius), Pca21): band gap 2.64 eV (powder, UV-visible diffuse reflectance).", "Measured on Bi2MoO6 (Pca21): optical gap 2.72 eV (direct transition assumed, diffuse reflectance Tauc plot)."], "ground_state": {"method": "r²SCAN", "program": "dft", "energy_above_hull_meV_per_atom": 56, "band_gap_eV": 0.5, "band_gap_with_spin_orbit_eV": 0.53, "magnetic_order": "none"}, "notes_on_the_results": {"notes": ["The coupling changes the ground state's gap by at most a third, and on average narrows its direct gaps by under a third of the least one, so the bands are taken not to be inverted by it.", "The remaining notes are on the crystal's structure and ground state.", "The crystal lies 56 meV per atom above another structure of this formula, a measured one (COD 9011351) in space group Pca2_1.", "The ground state's band edges weren't searched for again with spin–orbit coupling, so its gap with that may be too wide."]}, "run_times": {"this_property": ["HSE06 single point with band energies, 2 runs (36 atoms): 53 s (30 k-points, bands at 7 k-points) and 73 s (36 k-points, bands at 5 k-points) on 32 vCPUs (AMD EPYC).", "HSE06 single point with band energies (36 atoms, 9 k-points, bands at 8 k-points): 29 s on 16 vCPUs (AMD EPYC).", "HSE06 single point, 2 runs (36 atoms): 41 s (30 k-points) and 60 s (36 k-points) on 32 vCPUs (AMD EPYC).", "HSE06+SOC single point with band energies (36 atoms, 30 k-points, bands at 1 k-point): 6.4 min on 32 vCPUs (AMD EPYC).", "Together these used 5.6 vCPU-hours."]}}